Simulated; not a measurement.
{"formula": "Mg2Rh4InGe", "space_group": "P4/mmm", "property": "electric field gradients and quadrupole couplings", "method": {"name": "r²SCAN", "program": "dft", "known_error": "In our tests on 74 crystals, 83 quadrupole couplings of various elements lay typically 10% from the measured ones, and within 25% four times in five, though small ones can be far off."}, "notes": ["The gradients are for atoms at rest. Vzz is the tensor's principal value of largest size. A coupling is the size of eQVzz/h, for the isotope's tabulated quadrupole moment Q (Stone, IAEA, INDC(NDS)-0833, 2021). A site's number counts its element's sites in the structure's order.", "Spin–orbit coupling is left out, which can move the gradients at and beside In. In our tests it moved some heavy elements' by next to nothing, and Bi's in Bi₂Se₃ by over half."], "caution": "Some of these results are doubtful; see the notes after them.", "structure": {"cell": {"a": 4.346, "c": 6.224}, "sites": [["Mg", "1a", 0, 0, 0], ["Mg", "1d", 0.5, 0.5, 0.5], ["Rh", "4i", 0, 0.5, 0.2351], ["In", "1b", 0, 0, 0.5], ["Ge", "1c", 0.5, 0.5, 0]], "relaxed_in": "r²SCAN", "starting_structure": "a guess, made by putting other elements into another crystal's structure, and relaxing or resizing it with learned potentials"}, "values": {"sites": {"Mg1": {"Vzz_1e21_V_per_m2": -0.47, "asymmetry": 0.0, "isotope": "25Mg", "quadrupole_coupling_size_MHz": 2.25, "highest_NQR_line_MHz": 0.676}, "Mg2": {"Vzz_1e21_V_per_m2": 0.52, "asymmetry": 0.0, "isotope": "25Mg", "quadrupole_coupling_size_MHz": 2.51, "highest_NQR_line_MHz": 0.752}, "Rh": {"Vzz_1e21_V_per_m2": -1.21, "asymmetry": 0.43}, "In": {"Vzz_1e21_V_per_m2": 0.01}, "Ge": {"Vzz_1e21_V_per_m2": -0.06, "asymmetry": 0.0, "isotope": "73Ge", "quadrupole_coupling_size_MHz": 0.272, "highest_NQR_line_MHz": 0.045}}}, "ground_state": {"method": "r²SCAN", "program": "dft", "energy_above_hull_meV_per_atom": 0, "magnetic_order": "none"}, "notes_on_the_results": {"notes": ["At In, a coarser mesh of k-points changes the gradient by 76%.", "By Löwdin's projections, In's p orbital along the axis of Vzz holds 0.84 electrons, and the two across it 0.86 each on average. These counts move charge from anions to cations, so they compare only between sites with like neighbours, and to about 0.03 electron. In our tests an imbalance of under 0.2 electron followed the gradient poorly.", "At Mg1, Mg2, Rh and Ge, a coarser mesh of k-points may change the gradient by up to a quarter, or by 0.04 × 10²¹ V/m² where it is small.", "At In the asymmetry comes out as 0.00, with Vzz along c, and 115In's coupling and highest NQR line as 0.181 and 0.03 MHz. Only Vzz is given as a value, and it shows only that the gradient is near zero, since in a metal so small a one may be mostly the k-mesh's noise."]}, "run_times": {"this_property": ["r²SCAN single point with electric field gradients (8 atoms, 3,388 k-points): 14 s on 16 vCPUs (AMD EPYC).", "r²SCAN single point with electric field gradients (8 atoms, 1,620 k-points): 21 s on 4 vCPUs (AMD EPYC).", "r²SCAN single point (8 atoms, 720 k-points): 18 s on 4 vCPUs (AMD EPYC).", "Together these used 6.3 vCPU-minutes."]}}